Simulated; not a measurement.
{"material": "amorphous In₈₃Sn₁₇ oxide", "family": "amorphous oxide semiconductors", "design": {"base": "In", "second": "Sn", "second_percent": 17, "third": null, "third_percent": 0, "fourth": null, "fourth_percent": 0}, "nominal_atomic_percent": {"In": 32.11, "O": 61.32, "Sn": 6.58}, "method": "One cell of this glass, which learned potentials quenched from the melt and DFT then relaxed. One cell's values scatter about the glass's. Springs kept the hot anions from pairing. So fast a quench leaves more disorder than a real glass has, and the composition may really crystallise or unmix. VASP then calculated the cells in r²SCAN+rVV10 at one k-point, without spin. A cell counts as relaxed if no force is over 0.15 eV/Å. A learned potential proposes how the ions follow a strain or a field, and directions in which it slides are pinned. That can leave one cell's modulus a fifth too high. The moduli are Voigt's averages, an upper bound. Neighbours are counted within 1.32 times the cation's usual distance to its three nearest anions, and their means are over the cations. The mean bond length averages each kind of bond's median. The formation energy is from the elements' crystals and molecules, whose runs had their own cutoff and k-meshes, with no correction. The electrons' responses are plain r²SCAN's. The spectrum is of independent electrons on a finer mesh, with the empty bands raised by HSE06's shift. Tauc's line is fitted where α is 30,000 to 200,000 per cm, and no gap is given where it ends well below the cells' lowest transitions. The index is at 633 nm, from ε∞ in a finite field, with that spectrum's dispersion.", "check_against_measurements": {"summary": "Against measurements on dense films and bulk glasses of oxides and oxynitrides, this method's mean error, and its root-mean-square error in a change, were: density 1% low and 5% (45 cases); Young's modulus 18% low and 21% (29 cases); index 1% high and 3% (34 cases); dielectric constant κ 3% low and 37% (76 cases); Tauc gap 13% low and 23% (31 cases, and 1 with no value). Over amorphous materials of all sorts, they were 1% high and 2% for 50 bond lengths, and 1% high and 13% for 53 coordination numbers. No formation energy or thermal conductivity was compared.", "properties": {"density": {"bar": "met", "least_change_taken_as_resolved": "12%"}, "Young's modulus": {"bar": "missed, with an error in a change of 21% (23% among films), against a bar of 11% and 64% for predicting no change", "least_change_taken_as_resolved": "26%"}, "refractive index": {"bar": "missed, with an error in a change of 4.1% among films, against a bar of 3.5% and 19% for predicting no change", "least_change_taken_as_resolved": "7%"}, "dielectric constant κ": {"bar": "missed, with an error in a change of 37% (45% among films), against a bar of 15% and 90% for predicting no change", "least_change_taken_as_resolved": "57%"}, "mean bond length": {"bar": "missed, with an error in a change of 2.7% among films, against a bar of 2% and 22% for predicting no change", "least_change_taken_as_resolved": "4%"}, "mean coordination number": {"bar": "missed, with an error in a change of 13% (15% among films), against a bar of 10% and 69% for predicting no change", "least_change_taken_as_resolved": "17%"}}}, "atoms_in_the_cell": {"In": 32, "O": 62, "Sn": 7}, "density_g_per_cm3": 6.998, "youngs_modulus_gpa": 118.439, "mean_coordination": 5.769, "mean_bond_length_angstrom": 2.155, "formation_energy_ev_per_atom": -1.791, "bulk_modulus_gpa": 114.719, "shear_modulus_gpa": 44.595, "failures": [], "structure_from_the_learned_potential": {"cubic_cell_side_angstrom": 10.95, "positions_angstrom": {"In": [[5.098, 5.97, 7.443], [4.401, 0.717, 3.491], [6.249, 6.477, 10.888], [9.308, 3.112, 2.683], [8.78, 5.213, 7.218], [7.003, 5.588, 4.469], [3.518, 8.018, 4.7], [6.68, 3.367, 9.608], [9.19, 6.779, 2.236], [6.513, 2.797, 5.808], [1.087, 4.762, 1.841], [0.617, 2.434, 10.347], [0.07, 8.312, 6.848], [6.281, 3.753, 1.984], [0.829, 10.531, 9.575], [8.256, 8.136, 5.864], [9.5, 10.198, 0.911], [8.188, 1.007, 8.496], [0.399, 5.44, 4.945], [2.954, 8.201, 8.36], [1.01, 1.626, 3.827], [3.747, 6.531, 2.028], [0.753, 7.397, 10.621], [6.674, 0.603, 1.13], [3.544, 4.069, 4.753], [8.555, 8.301, 9.327], [3.504, 9.455, 1.101], [10.369, 2.265, 6.865], [4.107, 2.455, 8.017], [5.503, 10.538, 6.391], [3.521, 4.669, 10.324], [2.277, 10.938, 6.074]], "O": [[2.166, 5.185, 6.02], [1.415, 7.937, 5.255], [5.216, 7.24, 3.591], [2.68, 5.273, 3.285], [6.985, 9.575, 5.005], [6.264, 1.04, 4.75], [7.479, 1.599, 10.384], [1.117, 1.709, 5.954], [3.976, 1.056, 6.618], [9.189, 9.002, 7.507], [6.911, 10.398, 7.957], [4.077, 7.539, 6.599], [6.472, 7.839, 9.264], [9.858, 1.299, 3.638], [5.607, 4.102, 3.993], [2.266, 3.232, 0.671], [10.378, 1.22, 8.704], [7.532, 4.654, 0.192], [2.167, 6.033, 0.532], [3.032, 2.206, 3.992], [7.704, 9.924, 10.606], [2.554, 8.295, 2.736], [2.269, 1.115, 9.796], [9.875, 6.661, 6.016], [5.034, 1.961, 1.754], [4.894, 10.853, 10.851], [0.313, 4.418, 9.522], [4.36, 9.71, 8.217], [4.94, 5.073, 1.028], [0.274, 3.688, 3.526], [8.023, 10.292, 2.535], [10.347, 8.993, 10.161], [5.616, 5.148, 9.261], [5.366, 10.067, 2.381], [1.374, 10.536, 4.141], [4.77, 4.027, 6.526], [2.192, 8.946, 10.337], [10.259, 6.173, 0.548], [0.097, 6.512, 3.219], [10.762, 4.307, 6.796], [8.658, 3.592, 8.693], [8.107, 4.068, 5.574], [10.944, 0.584, 0.373], [10.308, 3.517, 0.842], [9.834, 9.42, 4.825], [2.522, 3.58, 8.645], [1.469, 9.736, 7.616], [0.883, 7.054, 8.386], [7.964, 7.394, 3.895], [6.989, 6.441, 6.466], [8.887, 6.263, 9.055], [3.973, 10.048, 4.973], [4.65, 7.808, 0.582], [7.437, 7.595, 1.333], [4.622, 2.754, 10.073], [7.563, 2.155, 2.267], [2.862, 0.338, 1.825], [8.179, 4.907, 2.802], [8.65, 1.184, 6.28], [6.334, 2.206, 7.82], [10.482, 8.684, 1.927], [3.23, 6.116, 8.739]], "Sn": [[1.468, 5.101, 7.932], [5.852, 9.724, 9.525], [6.64, 8.64, 2.935], [8.483, 0.085, 4.495], [9.417, 4.742, 10.316], [0.584, 8.75, 3.599], [3.527, 1.591, 0.399]]}}, "structure_relaxed_by_dft": {"cubic_cell_side_angstrom": 10.926, "positions_angstrom": {"In": [[5.098, 5.971, 7.439], [4.393, 0.713, 3.485], [6.24, 6.455, 10.858], [9.286, 3.101, 2.686], [8.763, 5.204, 7.201], [6.987, 5.575, 4.46], [3.509, 7.998, 4.689], [6.671, 3.347, 9.587], [9.171, 6.763, 2.236], [6.503, 2.783, 5.799], [1.082, 4.751, 1.839], [0.613, 2.431, 10.32], [0.067, 8.308, 6.831], [6.263, 3.739, 1.985], [0.828, 10.512, 9.546], [8.234, 8.123, 5.853], [9.485, 10.183, 0.908], [8.171, 0.971, 8.478], [0.406, 5.434, 4.934], [2.937, 8.184, 8.34], [1.013, 1.619, 3.801], [3.739, 6.522, 2.018], [0.748, 7.393, 10.614], [6.66, 0.596, 1.122], [3.541, 4.06, 4.75], [8.528, 8.284, 9.309], [3.487, 9.444, 1.095], [10.339, 2.266, 6.851], [4.099, 2.451, 8.0], [5.49, 10.515, 6.378], [3.508, 4.66, 10.305], [2.272, 10.92, 6.058]], "O": [[2.174, 5.182, 6.008], [1.415, 7.913, 5.246], [5.209, 7.212, 3.58], [2.676, 5.264, 3.284], [6.954, 9.542, 4.989], [6.264, 1.03, 4.732], [7.481, 1.59, 10.365], [1.098, 1.699, 5.929], [3.972, 1.066, 6.588], [9.165, 8.999, 7.495], [6.888, 10.348, 7.943], [4.079, 7.53, 6.585], [6.442, 7.8, 9.218], [9.84, 1.279, 3.612], [5.593, 4.086, 3.989], [2.261, 3.232, 0.678], [10.357, 1.207, 8.683], [7.516, 4.64, 0.198], [2.164, 6.027, 0.536], [3.029, 2.2, 3.992], [7.666, 9.894, 10.589], [2.55, 8.278, 2.72], [2.272, 1.115, 9.765], [9.851, 6.652, 6.004], [5.02, 1.957, 1.754], [4.872, 10.84, 10.818], [0.316, 4.414, 9.508], [4.329, 9.703, 8.201], [4.927, 5.064, 1.029], [0.275, 3.68, 3.528], [8.006, 10.259, 2.526], [10.318, 8.985, 10.133], [5.611, 5.127, 9.242], [5.344, 10.04, 2.369], [1.376, 10.511, 4.127], [4.767, 4.024, 6.525], [2.184, 8.937, 10.319], [10.236, 6.163, 0.549], [0.105, 6.501, 3.208], [10.743, 4.305, 6.782], [8.643, 3.582, 8.671], [8.103, 4.05, 5.556], [0.001, 0.591, 0.378], [10.284, 3.508, 0.845], [9.811, 9.401, 4.808], [2.507, 3.567, 8.621], [1.464, 9.723, 7.6], [0.875, 7.047, 8.371], [7.954, 7.378, 3.886], [6.979, 6.422, 6.454], [8.864, 6.253, 9.039], [3.968, 10.023, 4.959], [4.652, 7.805, 0.563], [7.418, 7.576, 1.321], [4.616, 2.753, 10.058], [7.546, 2.141, 2.269], [2.829, 0.348, 1.825], [8.162, 4.895, 2.799], [8.629, 1.172, 6.264], [6.324, 2.173, 7.808], [10.474, 8.662, 1.904], [3.226, 6.108, 8.731]], "Sn": [[1.462, 5.095, 7.914], [5.817, 9.678, 9.51], [6.625, 8.62, 2.927], [8.453, 0.088, 4.479], [9.395, 4.731, 10.297], [0.586, 8.732, 3.586], [3.515, 1.591, 0.399]]}}, "run_times": ["melt and quench on the learned potential PET-MAD-S 1.6 (with VASP's single points, to correct its pressure), 6 runs (98 to 101 atoms): 3,017 to 11,897 s each on 16 vCPUs (AMD EPYC, Intel Xeon).", "r²SCAN+rVV10 relaxation in VASP, 5 runs (98 to 101 atoms): 1,340 to 3,608 s each on 16 vCPUs (AMD EPYC, Intel Xeon).", "r²SCAN response to a field in VASP, 3 runs (98 to 101 atoms): 2,432 to 3,546 s each on 16 vCPUs (AMD EPYC).", "r²SCAN+rVV10 force constants in VASP, 3 runs (98 to 101 atoms): 1,261 to 1,305 s each on 16 vCPUs (AMD EPYC).", "r²SCAN+rVV10 elastic constants in VASP, 5 runs (98 to 101 atoms): 1,769 to 2,037 s each on 16 vCPUs (AMD EPYC, Intel Xeon).", "HSE06 levels in VASP, 3 runs (98 to 101 atoms): 303 to 867 s each on 16 vCPUs (AMD EPYC).", "r²SCAN optical spectrum in VASP, 3 runs (98 to 101 atoms): 2,052 to 3,346 s each on 16 vCPUs (AMD EPYC, Intel Xeon)."]}